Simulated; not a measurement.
{"formula": "Rb2PtCl4", "space_group": "P4/mmm", "property": "relaxed structure and formation energy", "method": {"name": "r²SCAN+rVV10", "program": "dft"}, "notes": ["A learned potential took the relaxation's first steps, and DFT finished it. No distortion of lower symmetry was looked for, except any that an order of spins or orbitals brings, so the crystal may be unstable against one.", "The values with spin–orbit coupling rest on a further run, with no atom moved. All the others leave it out.", "The hull is built from a list of measured and predicted phases of these elements, in the same method. Most of those were relaxed by a learned potential and then loosely by DFT, which in a few left the potential's cell as it was.", "In our tests the cohesive energies of 22 transition metals missed by 0.4 eV per atom on average, and a compound carries its elements' errors in proportion.", "The formation energy is relative to bcc Rb, fcc Pt and Cl₂ molecules.", "Our list of phases has no other structure of this formula, so none was compared.", "In our tests on compounds of Rh, Ir, Pd, Pt or Au with oxygen or a halogen, the gap in r²SCAN+rVV10 was typically 30 to 50% narrower than HSE06's, which may itself be too wide.", "With spin–orbit coupling a gap in r²SCAN+rVV10 is usually too narrow, so it needn't be nearer the real one than the gap without."], "values": {"formation_energy_eV_per_atom": -1.624, "energy_above_hull_meV_per_atom": 28, "cohesive_energy_eV_per_atom": 3.49, "band_gap_eV": 2.23, "gap_is_direct": true, "least_direct_gap_eV": 2.23, "density_g_per_cm3": 3.86, "volume_Å3_per_atom": 31.18, "magnetic_order": "none", "formation_energy_with_spin_orbit_eV_per_atom": -1.617, "band_gap_with_spin_orbit_eV": 1.95, "least_direct_gap_with_spin_orbit_eV": 1.95, "dimensions_of_bonding": 3, "is_polar": false, "nearest_neighbours_Å": {"Pt–Cl": 2.31, "Rb–Cl": 3.32}, "neighbours": {"Rb": "8 Cl at 3.32 Å [distorted RbCl₈ cube]", "Pt": "4 Cl at 2.31 Å [PtCl₄ square]", "Cl": "1 Pt at 2.31 Å and 4 Rb at 3.32 Å"}, "lowest_mixture_of_other_formulas": [{"formula": "Rb2PtCl6", "space_group": "Fm-3m", "share_of_atoms": 0.643, "formation_energy_eV_per_atom": -1.555, "structure_is_from": "the Materials Project"}, {"formula": "RbCl", "space_group": "Pm-3m", "share_of_atoms": 0.286, "formation_energy_eV_per_atom": -2.282, "structure_is_from": "the Materials Project"}, {"formula": "Pt", "share_of_atoms": 0.071}], "energy_above_that_mixture_meV_per_atom": 28}, "structure": {"cell": {"a": 7.11, "c": 4.317}, "sites": [["Rb", "2e", 0, 0.5, 0.5], ["Pt", "1a", 0, 0, 0], ["Cl", "4j", 0.2302, 0.2302, 0]], "relaxed_in": "r²SCAN+rVV10", "before_relaxation": {"source": "a calculated one, made by putting other elements into a structure from the Materials Project or the Crystallography Open Database and relaxing it with the learned potential PET-OMat", "space_group": "P4/mmm", "cell": {"a": 7.307, "c": 4.534}, "sites": [["Rb", "2e", 0, 0.5, 0.5], ["Pt", "1a", 0, 0, 0], ["Cl", "4j", 0.225, 0.225, 0]]}}, "notes_on_the_results": {"notes": ["The RbCl in the mixture lies 5 meV per atom below its usual form, which is in space group Fm-3m (COD 9009736).", "The relaxed crystal is itself among the listed phases, one built by analogy.", "No moments survive from a start with parallel spins.", "The band gap is direct, at M. The valence bands are as high at X, to within 0.01 eV."], "on_the_method": {"known_error": "On compounds with a large volume per atom in our tests, it missed measured formation enthalpies by 0.06 eV per atom and volumes by 1.7% on average. Its competing phases and elements may have used any of our builds. Put on one zero, their energies agreed within 0.13 meV per atom in nine of ten, but about one magnetic run in fifty ended in another state."}}, "run_times": {"relaxation_and_ground_state": ["r²SCAN+rVV10 single point, 3 runs (7 atoms): from 9 s (24 k-points) to 13 s (48 k-points, spin-polarised) on 4 vCPUs (Intel Xeon), summing to 32 s.", "r²SCAN+rVV10 relaxation (7 atoms, 48 k-points, 5 steps): 14 s on 4 vCPUs (Intel Xeon).", "r²SCAN+rVV10 single point with band energies, 2 runs (7 atoms, 48 k-points): 8 s (bands at 7 k-points) and 13 s (bands at 48 k-points) on 4 vCPUs (Intel Xeon).", "r²SCAN+rVV10+SOC single point with band energies (7 atoms, 24 k-points, bands at 11 k-points): 19 s on 4 vCPUs (Intel Xeon).", "r²SCAN+rVV10+SOC single point with band energies (7 atoms, 24 k-points, with a search for the band edges over many further k-points): 5 s on 16 vCPUs (Intel Xeon).", "Together these used 7.1 vCPU-minutes."]}}